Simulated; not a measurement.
{"material": "amorphous Sn₅₃Zn₄₇ oxide", "family": "amorphous oxide semiconductors", "design": {"base": "Zn", "second": "Sn", "second_percent": 53, "third": null, "third_percent": 0, "fourth": null, "fourth_percent": 0}, "nominal_atomic_percent": {"O": 60.47, "Sn": 20.95, "Zn": 18.58}, "method": "One cell of this glass, which learned potentials quenched from the melt and DFT then relaxed. One cell's values scatter about the glass's. Springs kept the hot anions from pairing. So fast a quench leaves more disorder than a real glass has, and the composition may really crystallise or unmix. VASP then calculated the cells in r²SCAN+rVV10 at one k-point, without spin. A cell counts as relaxed if no force is over 0.15 eV/Å. A learned potential proposes how the ions follow a strain or a field, and directions in which it slides are pinned. That can leave one cell's modulus a fifth too high. The moduli are Voigt's averages, an upper bound. Neighbours are counted within 1.32 times the cation's usual distance to its three nearest anions, and their means are over the cations. The mean bond length averages each kind of bond's median. The formation energy is from the elements' crystals and molecules, whose runs had their own cutoff and k-meshes, with no correction. The electrons' responses are plain r²SCAN's. The spectrum is of independent electrons on a finer mesh, with the empty bands raised by HSE06's shift. Tauc's line is fitted where α is 30,000 to 200,000 per cm, and no gap is given where it ends well below the cells' lowest transitions. The index is at 633 nm, from ε∞ in a finite field, with that spectrum's dispersion.", "check_against_measurements": {"summary": "Against measurements on dense films and bulk glasses of oxides and oxynitrides, this method's mean error, and its root-mean-square error in a change, were: density 1% low and 5% (45 cases); Young's modulus 18% low and 21% (29 cases); index 1% high and 3% (34 cases); dielectric constant κ 3% low and 37% (76 cases); Tauc gap 13% low and 23% (31 cases, and 1 with no value). Over amorphous materials of all sorts, they were 1% high and 2% for 50 bond lengths, and 1% high and 13% for 53 coordination numbers. No formation energy or thermal conductivity was compared.", "properties": {"density": {"bar": "met", "least_change_taken_as_resolved": "12%"}, "Young's modulus": {"bar": "missed, with an error in a change of 21% (23% among films), against a bar of 11% and 64% for predicting no change", "least_change_taken_as_resolved": "26%"}, "refractive index": {"bar": "missed, with an error in a change of 4.1% among films, against a bar of 3.5% and 19% for predicting no change", "least_change_taken_as_resolved": "7%"}, "dielectric constant κ": {"bar": "missed, with an error in a change of 37% (45% among films), against a bar of 15% and 90% for predicting no change", "least_change_taken_as_resolved": "57%"}, "mean bond length": {"bar": "missed, with an error in a change of 2.7% among films, against a bar of 2% and 22% for predicting no change", "least_change_taken_as_resolved": "4%"}, "mean coordination number": {"bar": "missed, with an error in a change of 13% (15% among films), against a bar of 10% and 69% for predicting no change", "least_change_taken_as_resolved": "17%"}}}, "atoms_in_the_cell": {"O": 60, "Sn": 21, "Zn": 18}, "density_g_per_cm3": 6.313, "youngs_modulus_gpa": 111.084, "mean_coordination": 5.308, "mean_bond_length_angstrom": 2.045, "formation_energy_ev_per_atom": -1.674, "static_dielectric_constant": 14.762, "bulk_modulus_gpa": 102.669, "shear_modulus_gpa": 42.088, "hse06_gap_between_levels_at_gamma_ev": 2.22, "failures": [], "structure_from_the_learned_potential": {"cubic_cell_side_angstrom": 10.698, "positions_angstrom": {"O": [[6.077, 2.116, 4.359], [10.269, 10.42, 6.826], [9.706, 2.179, 5.758], [0.359, 7.136, 2.507], [8.212, 5.44, 8.807], [5.682, 7.988, 8.791], [4.949, 0.08, 6.578], [8.097, 7.706, 2.946], [10.198, 7.026, 10.158], [0.189, 2.213, 8.31], [10.589, 4.708, 6.692], [6.192, 5.126, 2.131], [9.887, 1.807, 2.98], [2.426, 6.023, 3.413], [1.0, 0.717, 1.439], [7.072, 3.005, 10.109], [5.406, 10.096, 3.356], [4.047, 3.506, 2.08], [8.023, 10.522, 3.924], [9.009, 0.787, 9.547], [10.178, 9.263, 0.978], [0.856, 4.953, 9.3], [1.504, 3.28, 3.164], [4.276, 2.775, 10.129], [3.43, 10.575, 0.52], [3.084, 0.988, 3.266], [4.861, 4.733, 4.696], [5.559, 7.381, 3.738], [9.869, 3.132, 0.254], [2.397, 4.346, 5.646], [9.154, 5.322, 1.261], [6.717, 8.227, 6.044], [1.637, 1.463, 5.753], [1.894, 2.655, 0.137], [8.033, 3.179, 7.357], [8.467, 8.691, 8.248], [0.343, 7.496, 5.381], [2.831, 3.279, 7.983], [1.163, 8.417, 7.751], [0.677, 10.36, 9.671], [4.908, 7.81, 0.995], [3.857, 7.01, 5.81], [3.125, 6.018, 8.563], [0.116, 10.335, 3.859], [2.482, 9.497, 5.43], [7.462, 2.974, 2.306], [3.197, 5.548, 0.47], [5.639, 5.47, 7.329], [9.779, 4.571, 3.933], [7.633, 0.357, 6.794], [7.761, 0.189, 1.32], [7.681, 7.527, 0.379], [5.463, 1.573, 1.314], [2.728, 0.434, 8.412], [7.435, 5.186, 5.136], [2.362, 7.93, 10.522], [5.438, 2.773, 7.495], [5.621, 5.234, 10.049], [2.552, 8.711, 2.513], [5.906, 0.232, 9.1]], "Sn": [[5.777, 3.657, 0.832], [6.704, 0.984, 2.833], [3.163, 4.219, 3.771], [4.327, 6.913, 9.952], [2.681, 4.203, 9.78], [1.123, 1.38, 3.61], [1.195, 3.184, 6.77], [8.982, 4.112, 5.758], [5.822, 6.421, 5.581], [9.383, 3.553, 2.239], [9.448, 7.411, 1.404], [6.613, 4.16, 8.498], [9.127, 1.411, 7.632], [0.271, 1.559, 10.292], [3.368, 1.73, 1.321], [9.728, 5.013, 10.019], [4.377, 1.43, 8.469], [6.394, 9.556, 7.6], [1.618, 9.615, 0.65], [6.487, 7.031, 1.929], [1.6, 10.399, 7.009]], "Zn": [[9.555, 9.488, 9.691], [2.103, 6.737, 1.576], [7.157, 1.01, 10.406], [3.604, 7.513, 3.898], [1.046, 8.683, 3.901], [6.251, 1.606, 6.136], [3.769, 4.931, 6.922], [2.146, 7.539, 6.329], [9.436, 10.61, 2.274], [1.258, 7.002, 9.155], [4.361, 9.499, 1.846], [6.443, 3.989, 3.825], [0.408, 5.963, 4.138], [7.495, 7.224, 9.186], [9.399, 0.319, 5.085], [6.981, 8.93, 4.205], [9.981, 8.36, 6.916], [4.034, 10.6, 4.758]]}}, "structure_relaxed_by_dft": {"cubic_cell_side_angstrom": 10.679, "positions_angstrom": {"O": [[6.048, 2.11, 4.346], [10.249, 10.406, 6.822], [9.726, 2.202, 5.762], [0.365, 7.106, 2.496], [8.201, 5.43, 8.78], [5.656, 7.984, 8.771], [4.936, 0.075, 6.565], [8.093, 7.693, 2.955], [10.168, 7.03, 10.134], [0.185, 2.214, 8.306], [10.553, 4.725, 6.721], [6.185, 5.115, 2.138], [9.868, 1.802, 2.98], [2.441, 6.035, 3.408], [1.018, 0.725, 1.446], [7.077, 3.011, 10.101], [5.396, 10.073, 3.347], [4.041, 3.508, 2.075], [8.004, 10.517, 3.925], [8.995, 0.78, 9.543], [10.177, 9.248, 0.99], [0.858, 4.947, 9.293], [1.502, 3.279, 3.125], [4.285, 2.793, 10.092], [3.431, 10.563, 0.507], [3.089, 0.999, 3.268], [4.84, 4.702, 4.726], [5.543, 7.362, 3.736], [9.865, 3.13, 0.261], [2.342, 4.351, 5.616], [9.142, 5.319, 1.26], [6.708, 8.217, 6.036], [1.648, 1.454, 5.735], [1.903, 2.638, 0.112], [8.02, 3.17, 7.351], [8.435, 8.678, 8.234], [0.314, 7.473, 5.368], [2.817, 3.249, 7.949], [1.154, 8.392, 7.726], [0.687, 10.335, 9.656], [4.905, 7.797, 0.991], [3.853, 7.007, 5.809], [3.129, 5.987, 8.532], [0.121, 10.317, 3.86], [2.477, 9.464, 5.399], [7.451, 2.957, 2.3], [3.193, 5.533, 0.469], [5.634, 5.466, 7.326], [9.77, 4.549, 3.94], [7.624, 0.357, 6.776], [7.742, 0.166, 1.317], [7.661, 7.52, 0.386], [5.448, 1.569, 1.3], [2.73, 0.399, 8.399], [7.422, 5.191, 5.122], [2.375, 7.919, 10.477], [5.431, 2.768, 7.483], [5.62, 5.237, 10.043], [2.534, 8.706, 2.487], [5.895, 0.233, 9.083]], "Sn": [[5.766, 3.654, 0.832], [6.685, 0.977, 2.823], [3.154, 4.224, 3.758], [4.311, 6.907, 9.928], [2.683, 4.194, 9.746], [1.125, 1.38, 3.602], [1.167, 3.173, 6.749], [8.962, 4.123, 5.765], [5.805, 6.414, 5.581], [9.364, 3.548, 2.237], [9.429, 7.404, 1.405], [6.599, 4.152, 8.489], [9.109, 1.405, 7.628], [0.266, 1.55, 10.278], [3.356, 1.73, 1.324], [9.709, 5.008, 9.998], [4.358, 1.429, 8.455], [6.387, 9.542, 7.587], [1.628, 9.592, 0.652], [6.476, 7.019, 1.937], [1.598, 10.363, 6.986]], "Zn": [[9.548, 9.454, 9.676], [2.098, 6.717, 1.562], [7.139, 1.006, 10.395], [3.595, 7.551, 3.899], [1.025, 8.654, 3.884], [6.242, 1.61, 6.12], [3.766, 4.889, 6.883], [2.128, 7.496, 6.308], [9.417, 10.587, 2.276], [1.253, 6.988, 9.123], [4.369, 9.485, 1.827], [6.424, 3.978, 3.823], [0.424, 5.935, 4.138], [7.464, 7.207, 9.175], [9.383, 0.332, 5.077], [6.981, 8.914, 4.206], [9.939, 8.334, 6.899], [4.03, 10.588, 4.75]]}}, "run_times": ["melt and quench on the learned potential PET-MAD-S 1.6, 6 runs (99 to 101 atoms): 5,002 to 11,891 s each on 4 vCPUs (AMD EPYC, Intel Xeon).", "r²SCAN+rVV10 relaxation in VASP, 6 runs (99 to 101 atoms): 692 to 1,777 s each on 16 vCPUs (AMD EPYC, Intel Xeon).", "r²SCAN response to a field in VASP, 4 runs (99 to 101 atoms): 1,557 to 2,090 s each on 16 vCPUs (Intel Xeon).", "r²SCAN+rVV10 force constants in VASP, 4 runs (99 to 101 atoms): 1,580 to 1,918 s each on 16 vCPUs (AMD EPYC, Intel Xeon).", "r²SCAN+rVV10 elastic constants in VASP, 6 runs (99 to 101 atoms): 2,300 to 3,432 s each on 16 vCPUs (AMD EPYC, Intel Xeon).", "HSE06 levels in VASP, 4 runs (99 to 101 atoms): 222 to 334 s each on 16 vCPUs (AMD EPYC, Intel Xeon).", "r²SCAN optical spectrum in VASP, 4 runs (99 to 101 atoms): 1,175 to 1,762 s each on 16 vCPUs (AMD EPYC, Intel Xeon)."]}